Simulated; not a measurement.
{"formula": "ScZrZn4", "space_group": "F-43m", "property": "relaxed structure and formation energy", "method": {"name": "r²SCAN", "program": "dft", "known_error": "On alloys and other crystals with few anions or none in our tests, it missed measured formation enthalpies by 0.05 eV per atom and volumes by 1.5% on average. Its competing phases and elements may have used any of our builds. Put on one zero, their energies agreed within 0.13 meV per atom in nine of ten, but about one magnetic run in fifty ended in another state."}, "notes": ["A learned potential took the relaxation's first steps, and DFT finished it. No distortion of lower symmetry was looked for, except any that an order of spins or orbitals brings, so the crystal may be unstable against one.", "The hull is built from a list of measured and predicted phases of these elements, in the same method. Most of those were relaxed by a learned potential and then loosely by DFT, which in a few left the potential's cell as it was.", "In our tests the cohesive energies of 22 transition metals missed by 0.4 eV per atom on average, and a compound carries its elements' errors in proportion.", "The states at the Fermi level are averaged over about 0.1 eV.", "The formation energy is relative to hcp Sc (ferromagnetic in r²SCAN, unlike the real metal; the moments lower that metal by about 40 meV per Sc atom), ω-Zr (lower in r²SCAN than its usual form) and hcp Zn.", "r²SCAN can give a metal moments that are too large, or that the real one lacks, and can choose the wrong order."], "values": {"formation_energy_eV_per_atom": -0.352, "energy_above_hull_meV_per_atom": 39, "cohesive_energy_eV_per_atom": 2.95, "band_gap_eV": 0.0, "states_at_fermi_level_per_eV_per_atom": 0.57, "unenhanced_sommerfeld_coefficient_mJ_per_K2_per_mol_of_atoms": 1.33, "density_g_per_cm3": 6.63, "volume_Å3_per_atom": 16.6, "magnetic_order": "ferromagnetic", "kind_of_order_is_decided_in_this_method": true, "net_moment_μB_per_formula_unit": 1.96, "dimensions_of_bonding": 3, "is_polar": false, "nearest_neighbours_Å": {"Zn–Zn": 2.6, "Sc–Zn": 3.05, "Zr–Zn": 3.05}, "neighbours": {"Sc": "12 Zn at 3.05 Å and 4 Zr at 3.19 Å", "Zr": "12 Zn at 3.05 Å and 4 Sc at 3.19 Å", "Zn": "6 Zn (3 at 2.60 and 3 at 2.61 Å), 3 Zr at 3.05 Å and 3 Sc at 3.05 Å [icosahedron]"}, "lowest_mixture_of_other_formulas": [{"formula": "ScZn2", "space_group": "P6/mmm", "share_of_atoms": 0.5, "formation_energy_eV_per_atom": -0.407, "structure_is_by_analogy": true}, {"formula": "ZrZn2", "space_group": "Fd-3m", "share_of_atoms": 0.5, "formation_energy_eV_per_atom": -0.374, "structure_is_from": "the Materials Project"}], "energy_above_that_mixture_meV_per_atom": 39}, "structure": {"cell": {"a": 7.358}, "sites": [["Sc", "4a", 0, 0, 0], ["Zr", "4c", 0.25, 0.25, 0.25], ["Zn", "16e", 0.6248, 0.6248, 0.6248]], "relaxed_in": "r²SCAN", "before_relaxation": {"source": "a calculated one from the Alexandria database", "space_group": "F-43m", "cell": {"a": 7.415}, "sites": [["Sc", "4a", 0, 0, 0], ["Zr", "4c", 0.25, 0.25, 0.25], ["Zn", "16e", 0.6247, 0.6247, 0.6247]]}}, "notes_on_the_results": {"notes": ["Another structure of this formula, one from Alexandria in space group Immm, lies 22 meV per atom below the crystal. That structure has a formation energy of −0.373 eV per atom and 17.0 Å³ per atom, and is listed with 6 atoms in its primitive cell. On its own mesh of k-points, that structure's gap is zero in r²SCAN."]}, "run_times": {"relaxation_and_ground_state": ["The learned potential PET-MAD, first guess at the structure, which DFT may not use (6 atoms): 12 s on 4 vCPUs (Intel Xeon).", "r²SCAN single point, 9 runs: from 5 s (6 atoms, 432 k-points, light settings) to 68 s (24 atoms, 108 k-points, spin-polarised, light settings) on 4 vCPUs (Intel Xeon), summing to 3.5 min.", "r²SCAN single point, 6 runs (spin-polarised): from 6 s (12 atoms, 216 k-points, light settings) to 75 s (24 atoms, 256 k-points) on 16 vCPUs, summing to 2.9 min.", "r²SCAN relaxation (6 atoms, 7×7×7 k-mesh, spin-polarised, 5 steps): 17 s on 4 vCPUs (Intel Xeon).", "r²SCAN relaxation, 3 runs (spin-polarised, 4 steps): from 14 s (12 atoms, 512 k-points) to 51 s (24 atoms, 96 k-points) on 16 vCPUs, summing to 1.9 min.", "r²SCAN single point with band energies (6 atoms, 1,024 k-points, bands at 96 k-points, spin-polarised): 33 s on 4 vCPUs (Intel Xeon).", "Together these used 95 vCPU-minutes."]}}